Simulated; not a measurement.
{"material": "PdIn", "structure_type": "space group Pm-3m", "space_group": "Pm-3m (221)", "method": "Plane-wave PAW DFT, on a perfect, fully ordered crystal. r²SCAN, PBEsol and RPBE each relaxed it at 0 K within its space group, and searched its primitive cell for a lower electronic or magnetic state. Each keeps its own lattice. The main method is r²SCAN, whose lattice and moments any further method takes, with no such search. Spin–orbit coupling is left out unless it's named. Each film or square line is a flawless single crystal at 295 K, with the bulk's bands, and with walls that are assumed to scatter every electron diffusely. Grain boundaries, liners, surface states and confinement are left out, so the narrowest widths only show that model's limit. It's solved in the relaxation-time approximation, in which each state takes the transport time of the nearest patch of the Fermi surface in the bulk's full Boltzmann solution for scattering by phonons. A mean is over 192 evenly spread orientations, as for long grains in series.", "lab_check": "This model passed its lab check on elemental metals' films. With diffuse faces the main method differed from 16 measured rises in resistivity of thin single-crystal films, of 6 elemental metals and nearly all from one laboratory, by 39% on average (12 too low), where our limit for passing is 50%, and gave about half of the one magnet's. It differed from 12 less certain values by a factor of 1.5 on average. An earlier study of this model missed a stricter limit on more films. Lines are unchecked. No compound has a firm check.", "conventional_cell_by_method": {"r²SCAN": {"a_A": 3.2676}, "PBEsol": {"a_A": 3.2473}, "RPBE": {"a_A": 3.3396}}, "primitive_cell_in_r²SCAN": {"vectors_A": [[3.2676, 0.0, 0.0], [0.0, 3.2676, 0.0], [0.0, 0.0, 3.2676]], "fractional_sites": [["Pd", 0.0, 0.0, 0.0], ["In", 0.5, 0.5, 0.5]]}, "largest_difference_from_a_fuller_solution_on_the_Cartesian_axes_at_5_to_20_nm_percent": {"r²SCAN": 1.0, "PBEsol": 1.1, "RPBE": 1.1, "r²SCAN with spin–orbit coupling": 0.9}, "widths_nm": [2, 3, 4, 5, 7, 10, 15, 20, 30, 50], "mean_resistivity_uohm_cm": {"r²SCAN": {"bulk": 10.2, "film": [30.2, 24.2, 21.0, 19.0, 16.6, 14.7, 13.2, 12.4, 11.6, 11.0], "line": [54.3, 39.9, 32.5, 28.1, 23.0, 19.1, 16.0, 14.5, 13.0, 11.8]}, "PBEsol": {"bulk": 12.1, "film": [32.0, 26.0, 22.7, 20.7, 18.3, 16.4, 14.9, 14.1, 13.4, 12.8], "line": [55.3, 41.1, 33.9, 29.5, 24.5, 20.6, 17.7, 16.2, 14.7, 13.6]}, "RPBE": {"bulk": 19.0, "film": [40.6, 33.8, 30.2, 27.9, 25.3, 23.3, 21.7, 21.0, 20.3, 19.7], "line": [64.4, 49.2, 41.5, 36.9, 31.5, 27.5, 24.5, 23.0, 21.6, 20.5]}, "r²SCAN with spin–orbit coupling": {"bulk": 10.5, "film": [30.5, 24.5, 21.3, 19.3, 16.9, 15.0, 13.4, 12.6, 11.9, 11.3], "line": [54.6, 40.2, 32.8, 28.4, 23.2, 19.3, 16.3, 14.8, 13.2, 12.1]}}, "least_and_most_of_the_orientations_tried_in_r²SCAN_uohm_cm": {"film": {"5 nm": [17.4, 21.1], "10 nm": [13.8, 15.8], "20 nm": [11.9, 12.9]}, "line": {"5 nm": [25.3, 29.7], "10 nm": [17.8, 20.2], "20 nm": [13.9, 15.2]}}, "by_top_face_in_r²SCAN_uohm_cm": {"(001), with the current along [100]": {"film": {"5 nm": 21.1, "10 nm": 15.8, "20 nm": 12.9}, "line": {"5 nm": 29.5, "10 nm": 20.2, "20 nm": 15.2}}, "(001), with the current at right angles to [100]": {"film": {"5 nm": 21.1, "10 nm": 15.8, "20 nm": 12.9}, "line": {"5 nm": 29.5, "10 nm": 20.1, "20 nm": 15.2}}, "(110), with the current along [001]": {"film": {"5 nm": 18.0, "10 nm": 14.5, "20 nm": 12.4}, "line": {"5 nm": 28.9, "10 nm": 19.8, "20 nm": 14.9}}, "(110), with the current at right angles to [001]": {"film": {"5 nm": 17.4, "10 nm": 13.8, "20 nm": 11.9}, "line": {"5 nm": 29.7, "10 nm": 19.6, "20 nm": 14.6}}, "(111), with the current along [10-1]": {"film": {"5 nm": 19.3, "10 nm": 14.7, "20 nm": 12.3}, "line": {"5 nm": 29.7, "10 nm": 19.6, "20 nm": 14.7}}, "(111), with the current at right angles to [10-1]": {"film": {"5 nm": 19.3, "10 nm": 14.7, "20 nm": 12.3}, "line": {"5 nm": 26.9, "10 nm": 18.6, "20 nm": 14.3}}}, "mean_resistivity_of_a_10_nm_line": {"range_across_methods_as_percent_of_their_mean": 39.0, "over_copper's_in_the_same_functional": {"r²SCAN": 2.35, "PBEsol": 2.57, "RPBE": 3.17, "r²SCAN with spin–orbit coupling": 2.38}}, "mean_resistivity_of_a_5_nm_line": {"range_across_methods_as_percent_of_their_mean": 29.0, "over_copper's_in_the_same_functional": {"r²SCAN": 1.94, "PBEsol": 2.06, "RPBE": 2.39, "r²SCAN with spin–orbit coupling": 1.96}}, "run_times": ["r²SCAN relaxation of the crystal, with a search for lower electronic states, in the DFT code (2 atoms): 20 s on 32 vCPUs (AMD EPYC 9755).", "PBEsol relaxation of the crystal, with a search for lower electronic states, in the DFT code (2 atoms): 20 s on 32 vCPUs (Intel Xeon).", "RPBE relaxation of the crystal, with a search for lower electronic states, in the DFT code (2 atoms): 20 s on 32 vCPUs (AMD EPYC 9755).", "r²SCAN phonons and phonon-limited resistivity, in the DFT code (2 atoms): 296 s on 32 vCPUs (AMD EPYC 9755).", "PBEsol phonons and phonon-limited resistivity, in the DFT code (2 atoms): 49 s on one H100.", "RPBE phonons and phonon-limited resistivity, in the DFT code (2 atoms): 76 s on 32 vCPUs (AMD EPYC).", "r²SCAN with spin–orbit coupling phonons and phonon-limited resistivity, in the DFT code (2 atoms): 622 s on 32 vCPUs (Intel Xeon)."]}